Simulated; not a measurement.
{"formula": "YB4", "space_group": "P4/mbm", "property": "an error bar on a formation energy", "method": {"name": "BEEF-vdW's ensemble, starting from the crystal as relaxed in r²SCAN", "program": "VASP 6.6.1", "settings": {"compare": "elements"}, "run_in": "BEEF-vdW", "as_run": ["Energies in BEEF-vdW, by VASP. Each spread is one standard deviation over its ensemble of functionals, with the structures and densities held.", "The crystal was relaxed again in BEEF-vdW, and its volume grew by 0.1%."], "by_quantity": ["formation energy: BEEF-vdW, with its ensemble's spread"], "in_general": "The crystal, its elements and competing phases are relaxed in BEEF-vdW, which has an ensemble of variants (Wellendorff et al., 2012). All variants are GGAs with the same dispersion, so their spread misses shared errors. Of our 124 nonmagnetic compounds, 65% had a measured enthalpy within one spread. BEEF-vdW's formation enthalpies averaged 0.18 eV per atom too shallow for insulators, 0.12 for carbides, nitrides and borides, and about right for intermetallics. VASP gives the energies, their parts, forces and stresses, and ASE makes the ensemble's members from the parts. Our own scripts step the structures to their minima, take differences between phases, and work out the members' spread and shares."}, "notes": ["Energies in BEEF-vdW, by VASP. Each spread is one standard deviation over its ensemble of functionals, with the structures and densities held.", "It wasn't set against any competing phase."], "values": {"formation_energy_in_BEEF-vdW_in_eV_per_atom": -0.598, "spread_of_the_formation_energy_over_BEEF-vdW's_ensemble_in_eV_per_atom": 0.068}, "structure": {"cell": {"a": 7.103, "c": 4.018}, "sites": [["Y", "4g", 0.1819, 0.6819, 0], ["B", "4e", 0, 0, 0.2032], ["B", "4h", 0.4127, 0.9127, 0.5], ["B", "8j", 0.0385, 0.1757, 0.5]], "relaxed_in": "r²SCAN", "starting_structure": "a calculated one from the Materials Project"}, "notes_on_the_results": {"notes": ["The crystal was relaxed again in BEEF-vdW, and its volume grew by 0.1%.", "Formation energy: −0.598 eV per atom, with a spread of 0.068, from hcp Y (space group P6_3/mmc) and α-rhombohedral B (space group R-3m)."], "on_the_method": {"uncertainty_of_the_calculation": {"formation energy": "0.07 eV per atom"}}}, "run_times": {"this_calculation": ["VASP, BEEF-vdW single point, 2 runs (20 atoms): 33 s (24 k-points, light settings) and 1.7 min (216 k-points) on 32 vCPUs (AMD EPYC).", "The learned potential PET-OMat, finite-difference Hessian to precondition DFT's relaxation, 2 runs (20 atoms): 12 to 14 s each on 4 vCPUs (Intel Xeon).", "VASP, BEEF-vdW relaxation, 2 runs (20 atoms): 3.8 min (216 k-points, 3 steps) and 4.5 min (90 k-points, 5 steps) on 32 vCPUs (AMD EPYC).", "VASP, BEEF-vdW single point with its error ensemble (20 atoms, 216 k-points): 2.5 min on 32 vCPUs (AMD EPYC).", "VASP, BEEF-vdW single point with its error ensemble, 2 runs: 35 s (2 atoms, 2,250 k-points) and 36 s (12 atoms, 6×6×6 k-mesh) on 16 vCPUs.", "Together these used 7.3 vCPU-hours."]}}